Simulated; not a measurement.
{"formula": "InCr3VTe8", "space_group": "R3m", "property": "relaxed structure and formation energy", "method": {"name": "r²SCAN+rVV10", "program": "dft", "known_error": "On compounds with a large volume per atom in our tests, it missed measured formation enthalpies by 0.06 eV per atom and volumes by 1.7% on average. Its competing phases and elements may have used any of our builds. Put on one zero, their energies agreed within 0.13 meV per atom in nine of ten, but about one magnetic run in fifty ended in another state."}, "notes": ["The values with spin–orbit coupling rest on a further run, with no atom moved and the spins started along c. All the others leave it out.", "The hull is built from a list of measured and predicted phases of these elements, in the same method. Most of those were relaxed by a learned potential and then loosely by DFT, which in a few left the potential's cell as it was.", "In our tests the cohesive energies of 22 transition metals missed by 0.4 eV per atom on average, and a compound carries its elements' errors in proportion.", "The states at the Fermi level are averaged over about 0.1 eV.", "A label such as Te1 counts that element's sites, in the structure's order.", "Our list of phases has no other structure of this formula, so none was compared.", "r²SCAN+rVV10 can give a metal moments that are too large, or that the real one lacks, and can choose the wrong order."], "caution": "Some of these results are doubtful; see the notes after them.", "structure": {"cell": {"a": 8.056, "c": 19.456}, "sites": [["In", "3a", 0, 0, 0], ["Cr", "9b", 0.1568, 0.8432, 0.4574], ["V", "3a", 0, 0, 0.6044], ["Te", "3a", 0, 0, 0.3756], ["Te", "3a", 0, 0, 0.8585], ["Te", "9b", 0.1447, 0.8553, 0.7078], ["Te", "9b", 0.1675, 0.8325, 0.2014]], "relaxed_in": "r²SCAN+rVV10", "before_relaxation": {"source": "a calculated one, made by putting other elements into a structure from the Materials Project or the Crystallography Open Database and relaxing it with the learned potential PET-OMat", "space_group": "R3m", "cell": {"a": 8.14, "c": 19.31}, "sites": [["In", "3a", 0, 0, 0], ["Cr", "9b", 0.1575, 0.8425, 0.4553], ["V", "3a", 0, 0, 0.5936], ["Te", "3a", 0, 0, 0.3747], ["Te", "3a", 0, 0, 0.8554], ["Te", "9b", 0.1414, 0.8586, 0.7045], ["Te", "9b", 0.1666, 0.8334, 0.1975]]}}, "values": {"formation_energy_eV_per_atom": -0.436, "energy_above_hull_meV_per_atom": 33, "cohesive_energy_eV_per_atom": 3.42, "band_gap_eV": 0.0, "states_at_fermi_level_per_eV_per_atom": 0.18, "unenhanced_sommerfeld_coefficient_mJ_per_K2_per_mol_of_atoms": 0.43, "density_g_per_cm3": 6.12, "volume_Å3_per_atom": 28.04, "magnetic_order": "ferromagnetic", "kind_of_order_is_decided_in_this_method": true, "net_moment_μB_per_formula_unit": 10.0, "formation_energy_with_spin_orbit_eV_per_atom": -0.433, "band_gap_with_spin_orbit_eV": 0.0, "states_at_fermi_level_with_spin_orbit_per_eV_per_atom": 0.21, "dimensions_of_bonding": 3, "is_polar": true, "nearest_neighbours_Å": {"V–Te": 2.68, "Cr–Te": 2.71, "In–Te": 2.75}, "neighbours": {"In": "4 Te at 2.75 Å [InTe₄ tetrahedron]", "Cr": "6 Te (3 at 2.71 and 3 at 2.79 Å) [CrTe₆ octahedron, angles 78 to 95°]", "V": "6 Te (3 at 2.68 and 3 at 2.85 Å) [VTe₆ octahedron, angles 76 to 97°]", "Te1": "3 Cr at 2.71 Å", "Te2": "1 In at 2.75 Å and 3 Cr at 2.79 Å", "Te3": "1 In at 2.75 Å, 2 Cr at 2.79 Å and 1 V at 2.85 Å", "Te4": "1 V at 2.68 Å and 2 Cr at 2.71 Å"}, "shortest_distances_of_other_pairs_Å": {"Cr–V": 3.6, "Cr–Cr": 3.79}, "lowest_mixture_of_other_formulas": [{"formula": "Cr5Te8", "space_group": "C2/m", "share_of_atoms": 0.375, "formation_energy_eV_per_atom": -0.442, "structure_is_from": "the Materials Project"}, {"formula": "Cr3VTe6", "space_group": "R-3", "share_of_atoms": 0.288, "formation_energy_eV_per_atom": -0.499, "structure_is_from": "our own calculations"}, {"formula": "In2Te3", "space_group": "Cc", "share_of_atoms": 0.192, "formation_energy_eV_per_atom": -0.42, "structure_is_from": "our own calculations"}, {"formula": "VTe2", "space_group": "Pa-3", "share_of_atoms": 0.144, "formation_energy_eV_per_atom": -0.547, "structure_is_by_analogy": true}], "energy_above_that_mixture_meV_per_atom": 33}, "notes_on_the_results": {"notes": ["A learned potential took the relaxation's first steps, and DFT finished it. Its relaxation looked for no distortion of lower symmetry, except any that an order of spins or orbitals brings. A separate calculation of its harmonic phonons, in the same method, gave an imaginary mode. That may mean that the crystal would distort at 0 K, but in a metal or a magnet it can also be only an error of that calculation. These values are for the structure as given.", "Through its 4 Te, In shares corners with 9 Cr and 3 V. Through its 6 Te, Cr shares edges with 4 Cr and 2 V, and corners with 3 In. Through its 6 Te, V shares edges with 6 Cr, and corners with 3 In.", "The formation energy is relative to fcc In, antiferromagnetic bcc Cr, bcc V and trigonal Te.", "The V ions lie on a symmetry axis and, by a rough count from the net moment, may have their d level partly filled, and no run started from a Jahn–Teller distortion that alternates from ion to ion. So r²SCAN+rVV10 could have missed a gap that needs such a distortion, or an order of the orbitals or charges.", "It has no gap, as the valence and conduction bands overlap, by at least 0.36 eV.", "With spin–orbit coupling it has no gap, as the valence and conduction bands, of both spins together, overlap by at least 0.17 eV. Without it there is none, as they overlap by at least 0.09 eV. The two overlaps come from different k-points, so a change in them needn't all be the coupling's."]}, "run_times": {"relaxation_and_ground_state": ["The learned potential PET-OMat, first guess at the structure, which DFT may not use (13 atoms): 7 s on 4 vCPUs (AMD EPYC).", "r²SCAN+rVV10 single point (13 atoms, 3×3×3 k-mesh, spin-polarised): 23 s on 4 vCPUs (AMD EPYC).", "r²SCAN+rVV10 single point, 11 runs (spin-polarised): from 9 s (13 atoms, 98 k-points, light settings) to 88 s (26 atoms, 196 k-points) on 16 vCPUs (AMD EPYC), summing to 5.8 min.", "r²SCAN+rVV10 relaxation, 2 runs (spin-polarised): 40 s (13 atoms, 5×5×5 k-mesh, 7 steps) and 45 s (26 atoms, 64 k-points, 5 steps) on 16 vCPUs (AMD EPYC).", "r²SCAN+rVV10 single point, 2 runs (spin-polarised, light settings): 35 s (26 atoms, 49 k-points) and 41 s (13 atoms, 108 k-points) on 16 vCPUs (AMD EPYC).", "r²SCAN+rVV10 single point with band energies, 3 runs (13 atoms, 7×7×7 k-mesh, spin-polarised): from 33 s to 78 s (both of those: bands at 3 k-points) on 16 vCPUs (AMD EPYC), summing to 2.5 min.", "r²SCAN+rVV10 single point with density of states (13 atoms, 4×4×4 k-mesh, 8×8×8 k-mesh for the density of states, spin-polarised): 29 s on 16 vCPUs (AMD EPYC).", "r²SCAN+rVV10+SOC single point with density of states (13 atoms, 4×4×4 k-mesh, 8×8×8 k-mesh for the density of states): 5.8 min on 16 vCPUs (AMD EPYC).", "r²SCAN+rVV10+SOC single point with band energies (13 atoms, 4×4×4 k-mesh, bands at 15 k-points): 3.0 min on 16 vCPUs (AMD EPYC).", "Together these used 5.5 vCPU-hours."]}}